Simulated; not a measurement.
{"formula": "MgUI6", "space_group": "C2/c", "property": "electric field gradients and quadrupole couplings", "method": {"name": "r²SCAN+rVV10", "program": "dft", "known_error": "In our tests on 74 crystals, none a known magnet or with a U, 83 quadrupole couplings lay typically 10% from the measured ones, but small ones can be far off, and in four salts with nearly degenerate d orbitals Fe's Mössbauer splittings were mostly 1.6 to 3 times too large."}, "notes": ["The gradients are for atoms at rest. Vzz is the tensor's principal value of largest size. A coupling is the size of eQVzz/h, for the isotope's tabulated quadrupole moment Q (Stone, IAEA, INDC(NDS)-0833, 2021). A site's number counts its element's sites in the structure's order.", "Spin–orbit coupling is left out, which can move the gradients at and beside U and I. In our tests it moved some heavy elements' by next to nothing, and Bi's in Bi₂Se₃ by over half.", "The gradients are those of the magnetic state, whose order, uneven filling of the orbitals or slight distortion can give a site a gradient or an asymmetry that the structure's symmetry forbids. Where it makes a site's atoms differ, the largest is given. An NQR line leaves out the hyperfine field of that order, which would split it.", "The remaining notes are on the crystal's structure and ground state.", "A partly filled 5f shell has several states in r²SCAN, and a calculation can end in one that is up to 0.1 eV per atom above the lowest, with another gap and another ranking of the magnetic orders.", "The ground state's moments on uranium are the spins alone, without the orbital moments that spin–orbit coupling brings. The real moments on uranium, and their order, may be quite different, or they may vanish.", "r²SCAN puts the filled 5f levels of uranium too high and the empty ones too low, so the real gap may be much wider than r²SCAN's, as it was by 1.5 to 2 eV in our tests of three dioxides.", "With spin–orbit coupling a gap in r²SCAN+rVV10 is usually too narrow, so it needn't be nearer the real one than the gap without.", "r²SCAN+rVV10 can choose the wrong magnetic order, or give one to a crystal that really has none."], "caution": "The crystal's structure or ground state is in some doubt; see the notes after the results.", "values": {"sites": {"Mg": {"Vzz_1e21_V_per_m2": -0.111, "asymmetry": 0.08, "isotope": "25Mg", "quadrupole_coupling_size_MHz": 0.535, "highest_NQR_line_MHz": 0.16}, "U": {"Vzz_1e21_V_per_m2": null}, "I1": {"Vzz_1e21_V_per_m2": -16.3, "asymmetry": 0.28, "Vzz_axis": "at 90° to its shortest bond (to Mg)", "isotope": "127I", "quadrupole_coupling_size_MHz": 271, "highest_NQR_line_MHz": 80.1}, "I2": {"Vzz_1e21_V_per_m2": -16.0, "asymmetry": 0.29, "Vzz_axis": "at 89° to its shortest bond (to Mg)", "isotope": "127I", "quadrupole_coupling_size_MHz": 267, "highest_NQR_line_MHz": 78.7}, "I3": {"Vzz_1e21_V_per_m2": -16.2, "asymmetry": 0.31, "Vzz_axis": "at 89° to its shortest bond (to Mg)", "isotope": "127I", "quadrupole_coupling_size_MHz": 269, "highest_NQR_line_MHz": 79.1}}}, "structure": {"cell": {"a": 7.332, "b": 12.69, "c": 14.18, "beta": 99.94}, "sites": [["Mg", "4e", 0, 0.0834, 0.25], ["U", "4e", 0, 0.4164, 0.25], ["I", "8f", 0.1148, 0.2456, 0.1244], ["I", "8f", 0.1225, 0.0776, 0.6263], ["I", "8f", 0.1353, 0.4186, 0.626]], "relaxed_in": "r²SCAN+rVV10", "starting_structure": "a guess, made by putting other elements into another crystal's structure, and relaxing or resizing it with learned potentials"}, "ground_state": {"method": "r²SCAN+rVV10", "program": "dft", "energy_above_hull_meV_per_atom": 0, "magnetic_order": "ferromagnetic", "kind_of_order_is_decided_in_this_method": false}, "notes_on_the_results": {"notes": ["In 10²¹ V/m², Vzz comes out as +7.2 (asymmetry 0.02) at U. That isn't given as a value, since the f shell may be partly filled, and this calculation can't be relied on for which of its orbitals are filled.", "By Löwdin's projections, I1's p orbital along the axis of Vzz holds 1.84 electrons, and the two across it 1.74 each on average; I2's p orbital along the axis of Vzz holds 1.84 electrons, and the two across it 1.74 each on average; I3's p orbital along the axis of Vzz holds 1.84 electrons, and the two across it 1.74 each on average. These counts move charge from anions to cations, so they compare only between sites with like neighbours, and to about 0.03 electron. In our tests an imbalance of under 0.2 electron followed the gradient poorly.", "The remaining notes are on the crystal's structure and ground state.", "The magnetic order is undecided, since the lowest states are too close to rank with confidence. The spins lie 7.3 Å or more apart and hardly couple, so they would be paramagnetic at all but the lowest temperatures."]}, "run_times": {"this_property": ["r²SCAN+rVV10 single point with electric field gradients (16 atoms, 64 k-points, spin-polarised): 3.0 min on 16 vCPUs (Intel Xeon).", "r²SCAN+rVV10 single point (16 atoms, 64 k-points, spin-polarised): 2.1 min on 16 vCPUs (Intel Xeon).", "Together these used 81 vCPU-minutes."]}}